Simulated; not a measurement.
{"material": "amorphous La₀.₅Ti₀.₅O₁.₀₇N₀.₄₆ on monolayer MoS₂", "family": "amorphous insulators on monolayer channels", "design": {"channel": "MoS2", "host": "La", "guest": "Ti", "share": 0.5, "nitrogen": 0.3}, "what": "one cell of amorphous La₀.₅Ti₀.₅O₁.₀₇N₀.₄₆", "formula": "La20Ti20N18O43", "method": "Quenched from the melt with the learned potential PET-MAD, which also gave the vibrations, and relaxed with its cell in r²SCAN (our DFT code). The gap with vibrations is from one snapshot, so its difference from the gap at rest is noisy. A gap is at Γ. It passes over one filled level for every 20 anions, and up to as many empty ones that are spread over fewer than ten atoms. The optical permittivity is from r²SCAN in VASP.", "check_against_measurements": {"summary": "This method failed its check, against 20 barriers for holes by photoemission on MoS₂ and WS₂ of one or more layers. A change of insulator was 1.31 eV off (root mean square), where 0.5 was allowed and predicting no change gives 1.28. The values were 1.0 eV off, and the worst, one each of TiO₂ and ZnO, 2.5 eV. Three changes of channel on silica were 0.95 eV off, against 0.57. Six conduction edges by internal photoemission were from 0.4 eV too low to 1.4 eV too high. These figures are from before hydrogen was tethered to the anions in the melt. The channel's gap, which the barrier for electrons subtracts, is unchecked, as are the density, the permittivity and the bonds.", "properties": {}}, "caveats": ["By our own rule, a cell is partly crystallised if its cations' strongest Bragg peak is over half a perfect crystal's. Glassy ones have 0.15 to 0.4 of it, and some lie between.", "The hybrid's gaps of these glasses can miss those of real films by about 2 eV either way. Silica's is 9.9 eV against a measured 8.9 (Afanas'ev and Stesmans, 2000)."], "quench_ps": 13.8, "partly_crystallised": false, "density_g_cm3": 4.952, "optical_permittivity_zz": 5.128, "gap_ev": {"r2scan": 2.949, "hse06": 3.811, "dielectric_dependent_pbe0": 4.113, "dielectric_dependent_pbe0_with_vibrations": 3.928}, "cations": {"La": {"anions_around": 6.75, "median_bond_angstrom": 2.495}, "Ti": {"anions_around": 4.75, "median_bond_angstrom": 1.912}}, "largest_force_left_ev_angstrom": 0.023, "structure_from_learned_potential": {"lattice_angstrom": [[11.591, 0.0, 0.0], [0.0, 11.591, 0.0], [0.0, 0.0, 11.591]], "sites_fractional": [["O", 0.8673, 0.0616, 0.092], ["La", 0.2636, 0.1555, 0.5516], ["La", 0.9013, 0.3093, 0.6843], ["O", 0.7725, 0.4721, 0.6723], ["La", 0.6215, 0.8145, 0.0839], ["N", 0.653, 0.1164, 0.0315], ["O", 0.0807, 0.282, 0.5749], ["La", 0.4137, 0.6452, 0.2376], ["O", 0.0614, 0.7538, 0.4102], ["O", 0.4592, 0.1817, 0.4849], ["Ti", 0.9216, 0.9216, 0.6733], ["N", 0.105, 0.5097, 0.8906], ["O", 0.3351, 0.0483, 0.1772], ["O", 0.7544, 0.1989, 0.7707], ["Ti", 0.2177, 0.0491, 0.2882], ["La", 0.2496, 0.8713, 0.0681], ["O", 0.0348, 0.778, 0.0699], ["O", 0.7222, 0.3948, 0.0464], ["La", 0.2437, 0.8193, 0.4736], ["O", 0.7737, 0.9521, 0.7054], ["N", 0.2168, 0.6985, 0.6376], ["La", 0.3518, 0.2424, 0.1071], ["N", 0.1787, 0.7292, 0.8674], ["Ti", 0.9627, 0.0976, 0.5019], ["N", 0.5373, 0.6234, 0.0442], ["O", 0.9998, 0.0794, 0.6608], ["O", 0.0989, 0.4673, 0.3862], ["O", 0.5369, 0.3119, 0.7191], ["O", 0.3559, 0.5566, 0.9039], ["O", 0.5767, 0.4978, 0.2513], ["Ti", 0.3615, 0.6136, 0.613], ["Ti", 0.064, 0.3676, 0.9592], ["Ti", 0.0181, 0.905, 0.3625], ["N", 0.8293, 0.2485, 0.2245], ["O", 0.9421, 0.7618, 0.6952], ["O", 0.633, 0.7231, 0.2722], ["O", 0.5792, 0.5185, 0.8069], ["Ti", 0.2811, 0.8154, 0.7591], ["O", 0.0843, 0.0128, 0.0731], ["La", 0.4987, 0.0396, 0.3358], ["Ti", 0.5867, 0.483, 0.0915], ["O", 0.2639, 0.9262, 0.6425], ["N", 0.2584, 0.4815, 0.6685], ["N", 0.2992, 0.9496, 0.879], ["Ti", 0.9476, 0.9129, 0.1018], ["La", 0.1187, 0.0919, 0.8526], ["N", 0.8343, 0.1954, 0.488], ["Ti", 0.7576, 0.2786, 0.3708], ["Ti", 0.613, 0.438, 0.6563], ["La", 0.3395, 0.3573, 0.8239], ["O", 0.669, 0.9766, 0.2343], ["Ti", 0.5079, 0.637, 0.8756], ["Ti", 0.1467, 0.5824, 0.7272], ["O", 0.6249, 0.2053, 0.3078], ["La", 0.0155, 0.1859, 0.1715], ["O", 0.8266, 0.854, 0.0047], ["O", 0.5007, 0.512, 0.5748], ["Ti", 0.729, 0.5909, 0.2834], ["Ti", 0.2207, 0.6069, 0.963], ["O", 0.7107, 0.7388, 0.5631], ["N", 0.277, 0.3524, 0.4658], ["N", 0.919, 0.9381, 0.5], ["N", 0.8175, 0.5783, 0.1557], ["Ti", 0.8335, 0.4068, 0.1603], ["La", 0.6285, 0.1442, 0.6037], ["O", 0.6513, 0.3433, 0.5183], ["O", 0.4333, 0.1862, 0.9237], ["La", 0.6202, 0.2767, 0.9081], ["O", 0.5285, 0.0313, 0.7434], ["La", 0.481, 0.3723, 0.4144], ["La", 0.9554, 0.7342, 0.8938], ["Ti", 0.2163, 0.3714, 0.3197], ["La", 0.0089, 0.6553, 0.2425], ["La", 0.5882, 0.8393, 0.6784], ["La", 0.7888, 0.0348, 0.895], ["N", 0.191, 0.2797, 0.9822], ["N", 0.0635, 0.0706, 0.3746], ["N", 0.4208, 0.7168, 0.732], ["O", 0.2364, 0.6519, 0.118], ["La", 0.8684, 0.6238, 0.5663], ["O", 0.3437, 0.4241, 0.2445], ["N", 0.9144, 0.8682, 0.2505], ["Ti", 0.146, 0.419, 0.5403], ["N", 0.2019, 0.2226, 0.2588], ["N", 0.283, 0.1675, 0.7493], ["O", 0.3718, 0.6685, 0.457], ["O", 0.9824, 0.2647, 0.8678], ["La", 0.7405, 0.8549, 0.3972], ["O", 0.1699, 0.8931, 0.2708], ["O", 0.485, 0.3834, 0.0291], ["O", 0.6014, 0.771, 0.8767], ["O", 0.7868, 0.4355, 0.3301], ["Ti", 0.7253, 0.1143, 0.1667], ["O", 0.9857, 0.39, 0.1066], ["O", 0.9726, 0.9377, 0.8364], ["Ti", 0.3918, 0.0704, 0.8204], ["O", 0.8414, 0.6627, 0.3721], ["O", 0.309, 0.0126, 0.4099], ["O", 0.5941, 0.9621, 0.4933], ["O", 0.4311, 0.8233, 0.1614], ["O", 0.0311, 0.5102, 0.6382]]}, "structure_after_r2scan": {"lattice_angstrom": [[11.79, -0.246, 0.157], [-0.246, 11.539, 0.07], [0.157, 0.07, 11.532]], "sites_fractional": [["O", 0.8707, 0.0624, 0.1033], ["La", 0.2593, 0.1536, 0.5471], ["La", 0.8998, 0.3146, 0.6839], ["O", 0.7695, 0.4724, 0.6704], ["La", 0.623, 0.8248, 0.0754], ["N", 0.6682, 0.1108, 0.0246], ["O", 0.0734, 0.277, 0.5663], ["La", 0.4179, 0.6428, 0.2328], ["O", 0.0504, 0.7518, 0.4282], ["O", 0.4548, 0.1831, 0.481], ["Ti", 0.921, 0.9187, 0.6798], ["N", 0.0926, 0.5121, 0.8886], ["O", 0.3328, 0.05, 0.1769], ["O", 0.7529, 0.2011, 0.7657], ["Ti", 0.2151, 0.0464, 0.2881], ["La", 0.248, 0.8683, 0.0697], ["O", 0.037, 0.7821, 0.0781], ["O", 0.7252, 0.3986, 0.0411], ["La", 0.2382, 0.8157, 0.4767], ["O", 0.7794, 0.9432, 0.729], ["N", 0.217, 0.6962, 0.6448], ["La", 0.344, 0.2438, 0.1006], ["N", 0.1881, 0.7301, 0.8818], ["Ti", 0.9593, 0.1024, 0.5074], ["N", 0.5386, 0.6218, 0.0423], ["O", 0.9919, 0.0812, 0.6667], ["O", 0.1056, 0.4669, 0.3815], ["O", 0.5418, 0.31, 0.7189], ["O", 0.3506, 0.5529, 0.9103], ["O", 0.581, 0.4966, 0.2464], ["Ti", 0.3597, 0.6143, 0.6115], ["Ti", 0.0609, 0.362, 0.9544], ["Ti", 0.0125, 0.9038, 0.3769], ["N", 0.829, 0.2501, 0.2216], ["O", 0.9441, 0.7591, 0.701], ["O", 0.6421, 0.7218, 0.2597], ["O", 0.5706, 0.5202, 0.805], ["Ti", 0.2811, 0.8126, 0.7592], ["O", 0.0852, 0.0183, 0.0789], ["La", 0.496, 0.037, 0.335], ["Ti", 0.5903, 0.4817, 0.0872], ["O", 0.2577, 0.9258, 0.6424], ["N", 0.2507, 0.4781, 0.6679], ["N", 0.297, 0.9527, 0.8785], ["Ti", 0.9488, 0.9139, 0.109], ["La", 0.1256, 0.0911, 0.8539], ["N", 0.8353, 0.2003, 0.4865], ["Ti", 0.7579, 0.2798, 0.3669], ["Ti", 0.6118, 0.4411, 0.6531], ["La", 0.3498, 0.3599, 0.8134], ["O", 0.6647, 0.975, 0.2324], ["Ti", 0.5024, 0.636, 0.8777], ["Ti", 0.1406, 0.5727, 0.7266], ["O", 0.6276, 0.2002, 0.3089], ["La", 0.0144, 0.1865, 0.1854], ["O", 0.8325, 0.8557, 0.0102], ["O", 0.492, 0.5068, 0.5786], ["Ti", 0.7367, 0.5928, 0.2728], ["Ti", 0.2154, 0.6009, 0.9681], ["O", 0.7116, 0.74, 0.5654], ["N", 0.2776, 0.3555, 0.4643], ["N", 0.9106, 0.9397, 0.5078], ["N", 0.8346, 0.5812, 0.1489], ["Ti", 0.837, 0.4091, 0.1522], ["La", 0.6242, 0.1497, 0.597], ["O", 0.6492, 0.35, 0.5134], ["O", 0.4338, 0.1834, 0.922], ["La", 0.6208, 0.2698, 0.9079], ["O", 0.5231, 0.0317, 0.735], ["La", 0.4828, 0.3749, 0.4117], ["La", 0.959, 0.7346, 0.9026], ["Ti", 0.2219, 0.3736, 0.3174], ["La", 0.0154, 0.6599, 0.2465], ["La", 0.5933, 0.8432, 0.6823], ["La", 0.8217, 0.0566, 0.8957], ["N", 0.1915, 0.2866, 0.9724], ["N", 0.0653, 0.0696, 0.3837], ["N", 0.4182, 0.7191, 0.7282], ["O", 0.2268, 0.6468, 0.1242], ["La", 0.8703, 0.632, 0.5663], ["O", 0.3507, 0.4253, 0.2395], ["N", 0.9149, 0.8713, 0.2605], ["Ti", 0.1435, 0.4167, 0.5356], ["N", 0.2035, 0.2224, 0.261], ["N", 0.2878, 0.1701, 0.7443], ["O", 0.3675, 0.6692, 0.4553], ["O", 0.9763, 0.2513, 0.8711], ["La", 0.7351, 0.8533, 0.3937], ["O", 0.1623, 0.8893, 0.2774], ["O", 0.491, 0.3773, 0.0304], ["O", 0.592, 0.774, 0.8762], ["O", 0.7833, 0.4363, 0.3186], ["Ti", 0.7278, 0.1134, 0.1657], ["O", 0.9884, 0.3851, 0.103], ["O", 0.9856, 0.9339, 0.8387], ["Ti", 0.392, 0.0718, 0.8148], ["O", 0.8382, 0.6605, 0.3708], ["O", 0.305, 0.0103, 0.4078], ["O", 0.594, 0.9643, 0.4903], ["O", 0.4302, 0.8227, 0.1595], ["O", 0.0287, 0.5049, 0.6314]]}, "run_times": ["r²SCAN and HSE06 on the channel in our DFT code, 2 runs (3 to 12 atoms): 8 to 30 s each on 16 vCPUs (AMD EPYC, Intel Xeon).", "melt, quench and vibrations of the glass with PET-MAD, 6 runs (101 atoms): 1,423 to 3,233 s each on 4 vCPUs (AMD EPYC).", "r²SCAN relaxation of the glass in our DFT code, 6 runs (101 atoms): 284 to 689 s each on 16 vCPUs (AMD EPYC, Intel Xeon).", "levels of the glass in our DFT code, once with HSE06 and twice with dielectric-dependent PBE0, 6 runs (101 atoms): 313 to 1,144 s each on 16 vCPUs (AMD EPYC, Intel Xeon).", "melt and quench of the film with PET-MAD, 16 runs (122 atoms): 1,397 to 2,246 s each on 4 vCPUs (AMD EPYC).", "relaxation of the sheet on the film with PET-MAD and D3, 16 runs (158 atoms): 361 to 714 s each on 4 vCPUs (AMD EPYC).", "r²SCAN+rVV10 relaxation of the stack in our DFT code, 16 runs (158 atoms): 100 to 171 s each on 16 vCPUs (AMD EPYC, Intel Xeon)."]}